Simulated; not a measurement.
{"formula": "LiMgN", "space_group": "Pnma", "property": "Seebeck coefficient against doping and temperature", "of": {"carriers": "electrons"}, "method": {"name": "Boltzmann equation at a constant relaxation time, on r²SCAN's bands with spin–orbit coupling", "program": "The DFT code and BoltzTraP2 26.3.1", "known_error": "In our only tests with gaps over 1 eV in r²SCAN, on three oxides and TiCoSb, whose gaps reach 2.2 eV, it fell short of all 14 measured coefficients, typically by a third."}, "notes": ["BoltzTraP2 interpolated the bands from 376 k-points that symmetry leaves distinct, and misses further points near the edges by about 2 meV.", "Each mass is that of one parabolic band with as many electrons and the same conductivity or Seebeck coefficient.", "The values without an axis are for grains of all orientations side by side.", "While one sign of carrier conducts, the coefficient depends on how the relaxation time changes with energy, and not on its length. The second set of values has scattering in proportion to the density of states, which in doped crystals missed measurements by more, nearly always falling short, and sometimes had the wrong sign.", "The highest power factor is sought among the dopings of 10¹⁷ to 10²¹ per cm³ that give the coefficient the carriers' own sign, and leave the Fermi level within 0.5 eV of the gap.", "Doping only moves the Fermi level in the static crystal's bands, which is crude at 10²¹ per cm³. Phonon drag and polarons are left out, and whether the crystal can be so doped or so heated isn't calculated.", "The remaining notes are on the crystal's structure and ground state.", "The gap in r²SCAN is typically 20 to 30% too narrow, by our tests."], "structure": {"cell": {"a": 7.13, "b": 3.482, "c": 4.983}, "sites": [["Li", "4c", 0.0968, 0.25, 0.0271], ["Mg", "4c", 0.1437, 0.25, 0.5198], ["N", "4c", 0.3796, 0.25, 0.7691]], "relaxed_in": "r²SCAN", "starting_structure": "a calculated one from the Materials Project"}, "values": {"net_doping_per_cm3": [1e+18, 1e+19, 1e+20, 1e+21], "seebeck_coefficient_microvolt_per_K": {"300 K": [-469, -279, -118, -30], "600 K": [-574, -377, -191, -59], "900 K": [-630, -432, -240, -86]}, "seebeck_coefficient_with_scattering_by_density_of_states_microvolt_per_K": {"300 K": [-362, -186, -79, -16], "600 K": [-496, -303, -140, -34], "900 K": [-564, -368, -186, -52]}, "seebeck_coefficient_by_axis_microvolt_per_K": {"a": {"300 K": [-462, -273, -116, -30], "600 K": [-570, -374, -190, -59], "900 K": [-628, -430, -239, -86]}, "b": {"300 K": [-464, -275, -116, -30], "600 K": [-571, -374, -190, -59], "900 K": [-628, -430, -239, -85]}, "c": {"300 K": [-483, -291, -121, -30], "600 K": [-580, -383, -194, -59], "900 K": [-634, -436, -243, -86]}}, "conductivity_over_relaxation_time_1e18_per_ohm_m_s": {"300 K": [0.073, 0.73, 7.2, 66], "600 K": [0.072, 0.72, 7.1, 65], "900 K": [0.07, 0.7, 7.0, 65]}, "conductivity_over_relaxation_time_by_axis_1e18_per_ohm_m_s": {"a": {"300 K": [0.081, 0.8, 7.7, 69], "600 K": [0.077, 0.77, 7.5, 68], "900 K": [0.074, 0.74, 7.3, 67]}, "b": {"300 K": [0.074, 0.74, 7.2, 64], "600 K": [0.071, 0.71, 7.0, 64], "900 K": [0.069, 0.69, 6.8, 63]}, "c": {"300 K": [0.063, 0.64, 6.9, 65], "600 K": [0.067, 0.67, 6.8, 65], "900 K": [0.067, 0.67, 6.7, 64]}}, "fermi_level_above_the_conduction_band_bottom_eV": {"300 K": [-0.06, 0.0, 0.1, 0.38], "600 K": [-0.19, -0.07, 0.07, 0.38], "900 K": [-0.35, -0.17, 0.03, 0.37]}, "conductivity_mass_in_electron_masses": {"300 K": [0.39, 0.39, 0.39, 0.43], "600 K": [0.39, 0.39, 0.4, 0.43], "900 K": [0.4, 0.4, 0.4, 0.44]}, "seebeck_mass_in_electron_masses": {"300 K": [0.83, 0.86, 0.95, 1.0], "600 K": [0.93, 0.94, 0.96, 1.0], "900 K": [0.96, 0.96, 0.97, 1.0]}, "highest_power_factor_over_relaxation_time_1e10_W_per_m_K2_s": {"300 K": 10, "600 K": 29, "900 K": 52}, "doping_at_that_power_factor_per_cm3": {"300 K": 9e+19, "600 K": 2e+20, "900 K": 4e+20}, "seebeck_coefficient_at_that_power_factor_microvolt_per_K": {"300 K": -122, "600 K": -130, "900 K": -134}, "gap_of_these_bands_eV": 2.96}, "ground_state": {"method": "r²SCAN", "program": "dft", "energy_above_hull_meV_per_atom": 0, "magnetic_order": "none"}, "notes_on_the_results": {"notes": ["The bands have a gap of 2.96 eV, against a gap of 2.96 eV without spin–orbit coupling.", "Within 0.3 eV of their bottom, the conduction bands have minima at Γ (one valley), at the zone-boundary point k = (0, 0.5, 0) (one valley, shared by 2 bands, 0.04 eV higher) and at Γ (one valley, 0.04 eV higher). Here k is in the reciprocal axes of the conventional cell. Valleys with a barrier of under 15 meV between them count as one."]}, "run_times": {"this_property": ["r²SCAN+SOC single point with band energies, 3 runs (12 atoms, 80 k-points): from 8 s (bands at 69 k-points) to 17 s (bands at 210 k-points) on 16 vCPUs (AMD EPYC), summing to 37 s.", "BoltzTraP2, band interpolation and Boltzmann transport (12 atoms, 10 bands, 376 irreducible k-points): 7 s on 4 vCPUs (AMD EPYC).", "BoltzTraP2, band interpolation and search for valleys (12 atoms, 10 bands, 376 irreducible k-points): 4 s on 4 vCPUs (AMD EPYC).", "Together these used 11 vCPU-minutes."]}}